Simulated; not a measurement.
{"formula": "AlF3", "space_group": "P4/nmm", "property": "orbital make-up of the electronic states", "method": {"name": "r²SCAN, with Löwdin's projections of the states", "program": "our DFT code", "known_error": "In our tests on 61 crystals, our DFT code and VASP agreed within 0.05 eV on a centre and 1 point on a share nine times in ten, but another choice of orbitals often changes a share by 10 to 60% of itself, and typically moves a centre by 0.1 eV, or by 0.3 for an early metal's d and 0.7 for a metal's p."}, "notes": ["Our DFT code projects the states on free atoms' orbitals, made orthogonal by Löwdin's method, and our own script averages over energy, so counts and shares are approximate.", "A shell's centre is the mean energy of the middle 80% of its filled states, over all its element's atoms, and its marks are the means around their 10% and 90% points. Its count includes its share of the bonds, so a formally empty shell has one too.", "What a shell has below the lowest energy that is counted, as in the 2s bands of N, O and F, is left out, so its count can be short.", "Energies are from the valence-band top, and states are counted down to −12 eV. A shell may have gaps between its marks, so its centre is a mean and needn't be a level. Weight in a distant band can pull a mark far out, and the centre too.", "The shares of the highest filled and the lowest empty state are means over any states that are degenerate with them. Those within 0.3 eV can differ, since a flatter band nearby can outweigh that state.", "The remaining notes are on the crystal's structure and ground state.", "A real form can lie above another if it is made at high pressure or temperature. DFT can also misrank two forms, as r²SCAN puts rutile above anatase, and hcp Co above bcc.", "The gap of a halide in r²SCAN is typically 25 to 35% too narrow, by our tests."], "caution": "Some of these results are doubtful; see the notes after them.", "values": {"filled_shells": {"Al 3p": {"electrons_per_atom": 0.5, "centre_eV": -3.77, "lower_mark_eV": -5.1, "upper_mark_eV": -1.9}, "F 2p": {"electrons_per_atom": 5.7, "centre_eV": -2.19, "lower_mark_eV": -4.8, "upper_mark_eV": -0.6}}, "shares_within_0.3_eV_of_the_valence_band_top_percent": {"F 2p": 100}, "shares_within_0.3_eV_of_the_conduction_band_bottom_percent": {"Al 3p": 9, "F 2p": 1, "the rest": 89}, "shares_of_the_highest_filled_state_percent": {"F 2p": 100}, "shares_of_the_lowest_empty_state_percent": {"F 2p": 1, "the rest": 99}}, "structure": {"origin_choice": 2, "cell": {"a": 10.2, "c": 7.188}, "sites": [["Al", "2c", 0.25, 0.25, 0.0907], ["Al", "2c", 0.25, 0.25, 0.5876], ["Al", "4d", 0, 0, 0], ["Al", "8i", 0.25, 0.5864, 0.6715], ["F", "2c", 0.25, 0.25, 0.3378], ["F", "2c", 0.25, 0.25, 0.8412], ["F", "4f", 0.75, 0.25, 0.2448], ["F", "8h", 0.1267, 0.8733, 0.5], ["F", "8i", 0.25, 0.0764, 0.5887], ["F", "8j", 0.1212, 0.1212, 0.0909], ["F", "16k", 0.0516, 0.6225, 0.1629]], "relaxed_in": "r²SCAN", "starting_structure": "a measured one from the Crystallography Open Database"}, "ground_state": {"method": "r²SCAN", "program": "our DFT code", "energy_above_hull_meV_per_atom": 23, "magnetic_order": "none"}, "notes_on_the_results": {"notes": ["The rest of the states lies in shells that aren't named, such as most elements' outer s, or in no orbital, as between the atoms. At the conduction-band bottom it is so large that the named shells are a poor description.", "The remaining notes are on the crystal's structure and ground state.", "The crystal lies 23 meV per atom above another structure of this formula, a measured one (COD 1000467) in space group R-3c."]}, "run_times": {"this_property": ["Our DFT code, r²SCAN single point with density of states (64 atoms, 36 k-points, 288-point k-mesh for the density of states): 73 s on 16 vCPUs (AMD EPYC)."]}}